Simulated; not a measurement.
{"formula": "MgS", "space_group": "P4_2/mnm", "property": "band gap under pressure", "method": {"name": "r²SCAN, from cells of slightly less and more volume with the shape and atoms relaxed, at 0 K", "program": "dft", "known_error": "In our tests of r²SCAN on nine mostly stiff crystals without moments, the gap's dE/d ln V was on average 1.0 eV from the measured one and its dE/dP 7 meV per GPa, though a soft crystal's error per GPa can be many times that."}, "notes": ["The remaining notes are on the crystal's structure and ground state.", "The gap in r²SCAN is typically 20 to 30% too narrow, by our tests."], "structure": {"cell": {"a": 6.824, "c": 4.064}, "sites": [["Mg", "4f", 0.1731, 0.1731, 0], ["S", "4g", 0.1885, 0.8115, 0]], "relaxed_in": "r²SCAN", "starting_structure": "a calculated one from the Alexandria database"}, "values": {"gap_slope_with_pressure_meV_per_GPa": 74.8, "gap_slope_with_log_volume_eV": -3.97, "least_direct_gap_slope_with_log_volume_eV": -3.97, "hydrostatic_bulk_modulus_GPa": 53.0}, "measured": ["Measured on MgS (Fm-3m): bulk modulus 78.9 GPa (powder, high-pressure equation of state).", "Measured on MgS (Fm-3m): bulk modulus 78.9 GPa."], "ground_state": {"method": "r²SCAN", "program": "dft", "energy_above_hull_meV_per_atom": 51, "band_gap_eV": 4.07, "magnetic_order": "none"}, "notes_on_the_results": {"notes": ["With 2% less and more volume (steps of 0.02 in ln V), and the shape and atoms relaxed, the pressure changes by +1.09 and −1.03 GPa, which is a bulk modulus of 53.0 GPa. Each 1% of volume changes a by 0.45% and c by 0.10%.", "The r²SCAN gap changes by +79 meV when squeezed and by −80 meV when stretched, so dE/d ln V is −3.97 eV and dE/dP is 74.8 meV per GPa.", "The gap stays direct, so the least direct gap has nearly the same slope.", "The remaining notes are on the crystal's structure and ground state.", "The crystal lies 51 meV per atom above another structure of this formula, a measured one (COD 9008672) in space group Fm-3m."]}, "run_times": {"this_property": ["r²SCAN relaxation in a fixed cell, 7 runs (8 atoms, 192 k-points): from 8 s (1 step) to 17 s (4 steps) on 4 vCPUs (Intel Xeon), summing to 84 s.", "r²SCAN single point with band energies, 3 runs (8 atoms, 48 k-points, bands at 36 k-points): 7 to 8 s each on 4 vCPUs (Intel Xeon), summing to 23 s.", "Together these used 7.1 vCPU-minutes."]}}